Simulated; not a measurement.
{"property": "binding energies and charge levels of a defect pair", "host": "wurtzite ZnO", "formula": "ZnO", "space_group": "P6_3mc", "defect": "F on a site of O next to N on a site of O", "symbol": "F_O–N_O", "method": "The defects' values and the gaps are calculated by DFT, and not measured. The main ones are the hybrid HSE06's, with PBE0's and r²SCAN's beside them where those were obtained. The program is the DFT code, a plane-wave PAW code, at 420 eV, with one mean-value k-point in each supercell. In every functional the cell is held at r²SCAN's lattice, and the host's sites and the distances between them are r²SCAN's. At each charge r²SCAN relaxed many starts in the small cell (sites, bonds made or broken, spins and random moves), and the best of those in the main cell. HSE06 then relaxed the best few at the charges that might be stable, with further starts where a carrier might settle on one atom. PBE0, whose gap is wider, relaxed HSE06's lowest states again. Charged cells have Kumagai and Oba's correction (Phys. Rev. B 89, 195205), by our own code, with the static permittivity. Band edges are the perfect crystal's in the same functional, a hybrid's from a coarse mesh plus r²SCAN's change to a fine one, and they aren't shifted to the measured gap. As a check of the size, r²SCAN's lowest structures were relaxed again in the large cell. There is no spin–orbit coupling, dispersion term or vibrational energy. Each run's spin is collinear and fixed. Open shells with no net spin were tried only on dangling bonds in a covalent crystal, or where some moments had turned over by themselves. Holes on separate anions were mostly tried only with parallel spins, so their net spin is undecided.", "known_error": "Against 60 measured levels of pairs, most of them in Si and none a deep one in an oxide, this method's HSE06 missed by 0.09 eV on average and by at most 0.42, so close levels or spins may be in the wrong order, and 14 of the 60 came out metastable or at or beyond a band's edge. Against 18 measured binding energies HSE06 missed by 0.21 eV on average and by at most 0.74, nearly always binding too strongly. Other functionals' values weren't checked against measurements. Levels in wide-gap oxides and nitrides are probably less sure, since they move with the share of exact exchange. The large cell moved about 95% of r²SCAN's levels and bindings by 0.09 eV or less, though it tends to move a layered host's further. Searching 61 defects again, with three times the random moves, found a lower state in HSE06 for 5 of them, by 0.2 to 0.5 eV, and at 7 of 183 stable charges.", "definitions": "The two parts are nearest neighbours of their kinds of site, except where an atom has left its site and joins them, and an interstitial lies beside its partner or on an atom beside it. A binding energy is the separate parts' energy less the pair's, so it's positive where they attract. At a fixed charge the parts share it in the cheapest way that their counted states allow, which may leave a hole (h⁺) or an electron (e⁻) to the crystal. At a given Fermi level each has its own stable charge, and electrons come and go at that level. A neutral defect is the lowest of its neutral state and its charged ones with their carriers given to the crystal, at the band's edge or self-trapped. Each charge has the lowest sites, shape and spin that were found for it, so a level may join states on unlike sites. Levels are thermodynamic. Stable charges, structures and unlabelled values are HSE06's. A level at or just beyond an edge is of a localised state, and may lie inside the real gap, above all where HSE06's is too narrow. Another functional's values are for the same charges, from its own valence band, and may lie outside its own gap. They're left out where no such state was obtained in it, or its lowest isn't counted. A state isn't counted if a carrier has over 30% of its weight spread on the far half of the atoms, so shallow, hydrogen-like levels are missing, and such a donor or acceptor shows as charged across the gap. Nor is one in which the host breaks down at an extreme charge, by joining its anions with more holes than the parts bring or by further atoms leaving their sites, though most that have a milder charge's shape do count, as do most pairs with v_O at +2. Such states weren't searched in full. A state's energy is its cell's less the perfect cell's, with its electrons exchanged at the valence band's top and no reservoir for its atoms. Its nearest atoms are in Å from its middle. An atom's moment is the spin in its share of the cell, which can be a neighbour's dangling bond's. A small v is a vacancy.", "notes_with_values_in_HSE06_unless_they_name_another_method": ["Some of these results are doubtful; see the notes after them."], "band_gap_eV": {"HSE06": 2.53, "PBE0": 3.21, "r2SCAN": 1.24}, "binding_energies": {"at_fixed_charge": [{"reaction": "F_O(+1) + N_O(+3) + h⁺ → F_O–N_O(+5)", "binding_eV": {"HSE06": -1.31}}, {"reaction": "F_O(+1) + N_O(0) → F_O–N_O(+1)", "binding_eV": {"HSE06": 0.11, "PBE0": 0.11, "r2SCAN": 0.13, "r2SCAN_in_the_large_cell": 0.11}}, {"reaction": "F_O(+1) + N_O(-1) → F_O–N_O(0)", "binding_eV": {"HSE06": 0.55, "PBE0": 0.55, "r2SCAN": 0.53, "r2SCAN_in_the_large_cell": 0.51}}], "by_fermi_level_in_HSE06": [{"fermi_level": "the valence band's top", "reaction": "F_O(+1) + N_O(+3) → F_O–N_O(+5) + e⁻", "binding_eV": {"HSE06": -1.31}}, {"fermi_level": "mid-gap", "reaction": "F_O(+1) + N_O(0) + e⁻ → F_O–N_O(0)", "binding_eV": {"HSE06": 0.43}}, {"fermi_level": "the conduction band's bottom", "reaction": "F_O(+1) + N_O(-1) → F_O–N_O(0)", "binding_eV": {"HSE06": 0.55}}], "between_neutral_defects_in_HSE06": {"binding_eV": {"HSE06": 1.69}, "with_their_carriers_in_the_crystal": ["F_O(+1)"]}, "further_apart_in_r2SCAN": {"charge": 0, "about": "Some pairings beyond nearest neighbours, on the nearest pair's kinds of site, each relaxed once at its spin, with no search. A negative energy means that it's bound more strongly.", "pairings": [{"sites_apart_Å": 4.56, "energy_above_the_nearest_pair_eV": {"r2SCAN": 0.17}}, {"sites_apart_Å": 4.56, "energy_above_the_nearest_pair_eV": {"r2SCAN": 0.18}}]}}, "stable_charges_in_HSE06": [5, 1, 0], "charge_transition_levels": [{"transition": "(+5/+1)", "above_valence_band_eV": {"HSE06": 0.01, "PBE0": 0.38, "r2SCAN": -1.03, "r2SCAN_in_the_large_cell": -1.07}, "below_conduction_band_in_HSE06_eV": 2.52}, {"transition": "(+1/0)", "above_valence_band_eV": {"HSE06": 0.95, "PBE0": 1.33, "r2SCAN": 0.25, "r2SCAN_in_the_large_cell": 0.25}, "below_conduction_band_in_HSE06_eV": 1.58}], "levels_of_metastable_charges_between": [{"transition": "(+5/+4)", "above_valence_band_eV": {"HSE06": 0.08, "r2SCAN": -1.11}, "below_conduction_band_in_HSE06_eV": 2.45}, {"transition": "(+3/+2)", "above_valence_band_eV": {"HSE06": 0.15}, "below_conduction_band_in_HSE06_eV": 2.38}], "parts_alone": {"F_O": {"stable_charges_in_HSE06": [1], "charge_transition_levels": []}, "N_O": {"stable_charges_in_HSE06": [3, 0, -1], "charge_transition_levels": [{"transition": "(+3/0)", "above_valence_band_eV": {"HSE06": 0.49, "PBE0": 0.86, "r2SCAN": -0.55, "r2SCAN_in_the_large_cell": -0.56}, "below_conduction_band_in_HSE06_eV": 2.04}, {"transition": "(0/-1)", "above_valence_band_eV": {"HSE06": 1.39, "PBE0": 1.76, "r2SCAN": 0.65, "r2SCAN_in_the_large_cell": 0.64}, "below_conduction_band_in_HSE06_eV": 1.14}], "levels_of_metastable_charges_between": [{"transition": "(+3/+2)", "above_valence_band_eV": {"HSE06": 0.79, "PBE0": 1.16}, "below_conduction_band_in_HSE06_eV": 1.74}, {"transition": "(+2/+1)", "above_valence_band_eV": {"HSE06": 0.33, "PBE0": 0.7}, "below_conduction_band_in_HSE06_eV": 2.2}, {"transition": "(+1/0)", "above_valence_band_eV": {"HSE06": 0.35, "PBE0": 0.72, "r2SCAN": -0.1, "r2SCAN_in_the_large_cell": -0.1}, "below_conduction_band_in_HSE06_eV": 2.18}]}}, "states": [{"method": "HSE06", "charge": 6, "stable_for_fermi_levels_eV": null, "net_spin_μB": 0, "structure": "One F lies on a 4-fold site of O, with 4 Zn at 1.96 to 2.54 Å. One N lies between the sites, with 2 O at 1.22 to 1.27 Å and 1 Zn at 2.17 Å. A 4-fold site of O is empty, 3.15 Å from the F and 2.04 Å from the N. Those two atoms are 3.41 Å apart. Of the host's other atoms, these have drawn together: Zn–O from 3.23 to 1.98 Å. Of the host's other atoms, these have drawn apart: Zn–O from 1.97 to 2.73 Å, O–Zn from 1.97 to 2.76 Å, O–Zn from 1.98 to 2.81 Å, Zn–O from 1.98 to 3.40 Å and O–Zn from 1.97 to 2.77 Å.", "energy_eV": {"HSE06": -56.855}, "of_which_Kumagai_Oba_correction_eV": 5.634}, {"method": "HSE06", "charge": 5, "stable_for_fermi_levels_eV": [0.0, 0.01], "net_spin_μB": 1, "structure": "One F lies on a 4-fold site of O, with 4 Zn at 2.04 to 2.26 Å. One N lies between the sites, with 2 O at 1.31 to 1.37 Å and 1 Zn at 1.99 Å. A 4-fold site of O is empty, 4.67 Å from the F and 1.95 Å from the N. Those two atoms are 3.34 Å apart. Of the host's other atoms, these have drawn together: O–Zn from 3.23 to 2.05 Å. Of the host's other atoms, these have drawn apart: O–Zn from 1.97 to 2.66 Å, O–Zn from 1.97 to 2.68 Å, O–Zn from 1.98 to 2.76 Å and Zn–O from 1.98 to 3.33 Å. Its largest moments, in μB, are 0.57 on N, 0.24 on O and 0.10 on O.", "energy_eV": {"HSE06": -57.604}, "of_which_Kumagai_Oba_correction_eV": 3.943, "nearest_atoms": ["F -0.45 -2.05 -1.58", "N 0.77 0.27 0.48", "O 1.01 -1.01 0.59", "O 1.09 0.70 -0.78", "Zn 1.62 1.17 2.04", "Zn 1.39 -1.16 -1.60", "Zn -2.12 -0.98 -0.87", "Zn -0.33 -4.06 -0.86", "Zn -0.37 -2.00 -3.84", "Zn -2.25 0.63 1.87", "Zn -0.30 4.11 1.93", "Zn -0.41 1.84 -1.54", "Zn 1.33 0.83 -4.10"], "next_state_found": {"method": "HSE06", "higher_by_eV": {"HSE06": 0.03}, "net_spin_μB": 1, "structure": "One F lies on a 4-fold site of O, with 4 Zn at 2.01 to 2.44 Å. One N lies between the sites, with 2 O at 1.32 to 1.36 Å and 1 Zn at 2.00 Å. A 4-fold site of O is empty, 3.17 Å from the F and 1.83 Å from the N. Those two atoms are 3.36 Å apart. Of the host's other atoms, these have drawn together: O–Zn from 3.23 to 2.00 Å. Of the host's other atoms, these have drawn apart: O–Zn from 1.97 to 2.68 Å, O–Zn from 1.97 to 2.57 Å, O–Zn from 1.98 to 2.81 Å and Zn–O from 1.98 to 3.42 Å. Its largest moments, in μB, are 0.57 on N, 0.22 on O and 0.11 on O."}}, {"method": "HSE06", "charge": 4, "stable_for_fermi_levels_eV": null, "net_spin_μB": 2, "structure": "One O lies between the sites, with 1 N at 1.24 Å and 2 Zn at 2.05 to 2.61 Å. One F lies 0.32 Å from a 4-fold site of O, with 5 Zn at 2.05 to 2.61 Å. One N lies on a 4-fold site of O, with 1 O at 1.24 Å and 3 Zn at 2.22 to 2.31 Å. A 4-fold site of O is empty, 1.93 Å from the O, 4.89 Å from the F and 3.15 Å from the N. Its largest moments, in μB, are 1.10 on N and 0.63 on O.", "energy_eV": {"HSE06": -57.523}, "of_which_Kumagai_Oba_correction_eV": 2.713}, {"method": "HSE06", "charge": 3, "stable_for_fermi_levels_eV": null, "net_spin_μB": 1, "structure": "One O lies between the sites, with 1 N at 1.35 Å and 2 Zn at 1.95 to 2.40 Å. One F lies on a 4-fold site of O, with 4 Zn at 2.10 to 2.18 Å. One N lies 0.89 Å from a 4-fold site of O, with 1 O at 1.35 Å and 3 Zn at 1.94 to 2.23 Å. A 4-fold site of O is empty, 1.05 Å from the O, 3.40 Å from the F and 2.34 Å from the N. Its largest moments, in μB, are 0.51 on N and 0.34 on O.", "energy_eV": {"HSE06": -57.561}, "of_which_Kumagai_Oba_correction_eV": 1.453}, {"method": "HSE06", "charge": 2, "stable_for_fermi_levels_eV": null, "net_spin_μB": 2, "structure": "One N lies on a 4-fold site of O, with 4 Zn at 1.97 to 2.21 Å. One F lies on a 4-fold site of O, with 4 Zn at 2.15 to 2.22 Å. Those two atoms are 3.11 Å apart. Its largest moments, in μB, are 1.41 on N.", "energy_eV": {"HSE06": -57.407}, "of_which_Kumagai_Oba_correction_eV": 0.705}, {"method": "HSE06", "charge": 1, "stable_for_fermi_levels_eV": [0.01, 0.95], "net_spin_μB": 1, "structure": "One N lies on a 4-fold site of O, with 4 Zn at 1.91 to 2.04 Å. One F lies on a 4-fold site of O, with 4 Zn at 2.15 to 2.24 Å. Those two atoms are 3.21 Å apart. Its largest moments, in μB, are 0.68 on N.", "energy_eV": {"HSE06": -57.552}, "of_which_Kumagai_Oba_correction_eV": 0.174, "nearest_atoms": ["N -0.80 0.46 1.31", "F 0.80 -0.46 -1.31", "Zn -1.04 0.59 -0.58", "Zn 0.78 -0.45 1.98", "Zn -0.91 2.36 2.03", "Zn -2.51 -0.39 2.02", "Zn 0.77 -2.48 -0.58", "Zn 2.53 0.57 -0.57", "Zn 0.77 -0.44 -3.47"], "next_state_found": {"method": "HSE06", "higher_by_eV": {"HSE06": 0.04}, "net_spin_μB": 1, "structure": "One F lies on a 4-fold site of O, with 4 Zn at 2.14 to 2.27 Å. One N lies on a 4-fold site of O, with 4 Zn at 1.92 to 2.18 Å. Those two atoms are 3.17 Å apart. Its largest moments, in μB, are 0.73 on N."}}, {"method": "HSE06", "charge": 0, "stable_for_fermi_levels_eV": [0.95, 2.53], "net_spin_μB": 0, "structure": "One F lies on a 4-fold site of O, with 4 Zn at 2.11 to 2.33 Å. One N lies on a 4-fold site of O, with 4 Zn at 1.87 to 1.94 Å. Those two atoms are 3.29 Å apart.", "energy_eV": {"HSE06": -56.599}, "of_which_Kumagai_Oba_correction_eV": 0, "nearest_atoms": ["F -0.84 0.48 1.33", "N 0.84 -0.48 -1.33", "Zn -0.76 0.44 -1.00", "Zn 2.41 0.44 -0.77", "Zn 0.82 -2.31 -0.77", "Zn 0.84 -0.48 -3.27", "Zn -0.81 2.51 1.91", "Zn -2.58 -0.56 1.91", "Zn 0.98 -0.57 1.83"]}], "search": {"charges_tried": [-2, -1, 0, 1, 2, 3, 4, 5, 6], "r2SCAN_relaxations_in_the_small_cell": 510, "r2SCAN_relaxations_in_the_main_cell": 54, "HSE06_relaxations": 29}, "host_crystal": {"lattice": "relaxed in r²SCAN", "primitive_cell_Å": ["3.2351 0.0000 0.0000", "-1.6176 2.8017 0.0000", "0.0000 0.0000 5.2112"], "atoms_Å": ["Zn 0.0000 1.8678 5.2096", "Zn 1.6176 0.9339 2.6040", "O 0.0000 1.8678 1.9767", "O 1.6176 0.9339 4.5823"], "static_permittivity_in_r2SCAN_xx_yy_zz": [8.8, 8.8, 9.7], "supercells": {"small": {"atoms": 72, "nearest_image_Å": 10}, "main": {"atoms": 140, "nearest_image_Å": 12.4, "matrix": [[2, 4, -1], [1, -3, -1], [-4, -3, -1]], "k_point": [0.23, -0.23, 0.25]}, "large": {"atoms": 280, "nearest_image_Å": 16}}}, "notes_on_the_results": {"notes_with_values_in_HSE06_unless_they_name_another_method": ["F_O–N_O(+5) has rearranged so that its parts' sites are 4.55 Å apart, against 3.21 Å for the nearest such sites, so its binding and levels aren't those of a plain pair on nearest sites. One on neighbouring sites was 0.03 eV higher.", "F_O–N_O(+5) has a charge correction of 3.9 eV, so its energy is less sure.", "F_O–N_O(+5) fits a point charge poorly, so its correction may be off by 0.3 eV, by a rough estimate.", "N_O(+3) has more of the host's atoms off their sites than at -1, so its further carriers may be held by the rearranged host as much as by the defect."]}, "run_times": ["search of many r²SCAN relaxations, four at a time, in the small cell, 12 runs (72 atoms): 336 to 1,509 s each on 16 vCPUs (AMD EPYC).", "r²SCAN relaxation, in the main cell, 59 runs: 40 to 290 s each on 8 vCPUs (AMD EPYC).", "HSE06 band edges, in the primitive cell (4 atoms): 8 s on 32 vCPUs (AMD EPYC).", "r²SCAN band edges, in the primitive cell, 2 runs (4 atoms): 5 to 10 s each on 32 vCPUs (AMD EPYC).", "HSE06 relaxation, in the main cell, 30 runs: 5 to 28 s each on one H100.", "r²SCAN relaxation, in the large cell: 57 s on 32 vCPUs (AMD EPYC).", "r²SCAN relaxation, in the large cell, 3 runs: 5 to 11 s each on one H100.", "PBE0 relaxation, in the main cell, 4 runs: 5 to 10 s each on one H100.", "PBE0 band edges, in the primitive cell (4 atoms): 7 s on 32 vCPUs (AMD EPYC)."]}